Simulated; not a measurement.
{"formula": "MgFe2O4", "space_group": "Imma", "property": "the gap in a hybrid made for molecules, with unscreened exchange at long range", "method": {"name": "a long-range corrected hybrid, starting from the crystal as relaxed in r²SCAN+U (U = 2.5 eV on Fe)", "program": "dft", "settings": {"hybrid": "CAM-B3LYP"}, "run_in": "CAM-B3LYP", "as_run": ["The DFT code calculated the crystal as relaxed in r²SCAN+U, with no atom moved and in its magnetic order, in CAM-B3LYP, which has 19% exact exchange at short range and 65% at long range, with parameters fitted to molecules."], "in_general": "CAM-B3LYP (Yanai et al., 2004) and LC-ωPBE (Vydrov and Scuseria, 2006) lack a crystal's screening. Spin–orbit coupling and zero-point motion are left out. Allowing for those, in our tests CAM-B3LYP's gaps were 1 to 3 eV too wide in semiconductors and main-group oxides, and LC-ωPBE's 4 to 5, reaching 5 and 7 with partly filled d shells. CAM-B3LYP was within about 1 eV in alkali halides and alkaline-earth fluorides. The DFT code gives the levels and the moments. Our own scripts find the band edges, taking levels between the k-mesh's points from a like hybrid of shorter range.", "caveats": ["The real crystal is a cubic spinel that is mostly inverse, with Mg and Fe mixed on the octahedral sites. This is an ordered model of the wholly inverse one, in Imma, whose a and b axes lie at 45° to the cube's."]}, "notes": ["The DFT code calculated the crystal as relaxed in r²SCAN+U, with no atom moved and in its magnetic order, in CAM-B3LYP, which has 19% exact exchange at short range and 65% at long range, with parameters fitted to molecules."], "structure": {"cell": {"a": 5.928, "b": 5.93, "c": 8.367}, "sites": [["Mg", "4a", 0, 0, 0], ["Fe", "4c", 0.25, 0.25, 0.25], ["Fe", "4e", 0, 0.25, 0.6194], ["O", "8h", 0, 0.0133, 0.2483], ["O", "8i", 0.2406, 0.25, 0.0117]], "relaxed_in": "r²SCAN+U (U = 2.5 eV on Fe)", "starting_structure": "a guess, made by putting its elements into the structure of NiFe2O4 from the Materials Project"}, "values": {"band_gap_by_CAM-B3LYP_in_eV": 5.8}, "notes_on_the_results": {"notes": ["Band gap (CAM-B3LYP): 5.80 eV, from the top of the valence bands at Γ in the spin of the positive moments to the bottom of the conduction bands at Γ in the other. The least direct gap within one spin is 6.18 eV, at Γ. r²SCAN+U's own gap is 1.83 eV, and its least direct gap within one spin is 2.28 eV.", "Moments in CAM-B3LYP: Fe1 4.00 (3.94 before), Fe2 3.83 (3.78 before) μB, with a net moment of 0.00 μB per formula unit."]}, "run_times": {"this_calculation": ["CAM-B3LYP single point (14 atoms, 48 k-points, spin-polarised): 21 min on 16 vCPUs (AMD EPYC).", "The DFT code, double-range-separated hybrid single point with band energies (14 atoms, 48 k-points, bands at 1 k-point, spin-polarised): 16 min on 16 vCPUs (AMD EPYC).", "Together these used 10 vCPU-hours."]}}